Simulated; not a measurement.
{"formula": "La2S3", "space_group": "Pnma", "property": "point defect", "of": {"defect": "interstitial H"}, "method": {"name": "HSE06 supercell at one k-point, with the atoms held where r²SCAN+rVV10 left them after a search in PBEsol, and corrected for its size", "program": "VASP 6.6.1, with our DFT code for the band gap and the permittivities, and pydefect 0.10.1 for the correction", "known_error": "Hydrogen's levels were 0.09 eV from measured ones on average in eight semiconductors."}, "notes": ["Charges from +1 to −1 were calculated, in a supercell of 80 atoms whose images lie 11.2 Å apart. There, at one mean-value k-point, away from Γ, VASP relaxed twelve defect structures with PBEsol, and then, with r²SCAN+rVV10, the best at each charge that the defect held. A relaxation stops, often at its first step in the second functional, once it is predicted to gain under 4 meV more in the first or 8 meV in the second, and that gain is counted. One that runs out of steps may have up to 50 meV left. The size correction (after Kumagai and Oba) uses a static permittivity of 18 to 20 by axis.", "Only its likeliest places were calculated, so a lower one may have been missed. Only the nearest neighbours are listed, so longer bonds may be left out.", "The remaining notes are on the crystal's structure and ground state.", "The gap in r²SCAN+rVV10 is typically 20 to 30% too narrow, by our tests."], "caution": "Some of these results are doubtful; see the notes after them.", "values": {"host_band_gap_eV": 1.73, "stable_charges": [1, -1], "transition_levels": [{"charges": "+1/-1", "above_valence_band_eV": 1.48, "below_conduction_band_eV": 0.25}]}, "structure": {"cell": {"a": 7.587, "b": 4.15, "c": 15.844}, "sites": [["La", "4c", 0.145, 0.25, 0.2045], ["La", "4c", 0.2645, 0.25, 0.9558], ["S", "4c", 0.0103, 0.25, 0.3903], ["S", "4c", 0.1462, 0.25, 0.7802], ["S", "4c", 0.3714, 0.25, 0.567]], "relaxed_in": "r²SCAN+rVV10", "starting_structure": "a measured one from the Crystallography Open Database"}, "ground_state": {"method": "r²SCAN+rVV10", "program": "our DFT code", "energy_above_hull_meV_per_atom": 0, "magnetic_order": "none"}, "notes_on_the_results": {"notes": ["VASP then ran HSE06 on three of the defect's structures and on the perfect cell, with the atoms held. Those are the states that were stable in r²SCAN or might become so, and the hybrid hasn't tested any other charge. The valence-band top is the perfect cell's highest level, moved by r²SCAN's step from its k-point to the true top, and the gap of 1.7 eV is HSE06's by our DFT code.", "As the Fermi level rises through the gap, the defect's charge goes from +1 to −1. (+1/−1) lies 1.48 eV above the valence-band top and 0.25 eV below the conduction-band bottom. It takes more than one electron at once (negative U), and there the charge 0 lies 0.23 eV higher by a hydrogen-like estimate.", "Counting from the valence-band top, the study from r²SCAN+rVV10's energies, in the same gap, has (+1/−1) at 1.37 eV.", "At a charge of +1, it has 1 S at 1.39 Å. At a charge of −1, it has 3 La at 2.36 Å and 3 S at 2.86 Å.", "Much of the conduction-band bottom lies on La, whose 4f levels r²SCAN+rVV10 misplaces, so the defect's levels are less sure than usual.", "The remaining notes are on the crystal's structure and ground state.", "Learned potentials relaxed some other structures of this formula and put them higher, and DFT didn't calculate them, so one may still be lower."]}, "run_times": {"this_property": ["Our DFT code, r²SCAN single point, 2 runs (20 atoms): 29 s (24 k-points) and 52 s (80 k-points) on 4 vCPUs (AMD EPYC).", "Our DFT code, r²SCAN single point with band energies (20 atoms, 24 k-points, bands at 44 k-points): 15 s on 16 vCPUs (AMD EPYC).", "Our DFT code, r²SCAN single point with band energies (20 atoms, 24 k-points, bands at 4 k-points): 21 s on 4 vCPUs (AMD EPYC).", "Our DFT code, HSE06 single point with band energies (20 atoms, 30 k-points, bands at 1 k-point): 2.1 min on 32 vCPUs (AMD EPYC).", "Our DFT code, r²SCAN single point with band energies (20 atoms, 40 k-points, bands at 4 k-points): 22 s on 4 vCPUs (AMD EPYC).", "Our DFT code, r²SCAN DFPT Γ-point phonons, permittivity and Born charges with their ground state (20 atoms, 40 k-points, further k-points of its own for the field's response): 1.7 min on 16 vCPUs (AMD EPYC).", "pydefect, finite-size charge corrections, 14 runs: 2 to 3 s each on 4 vCPUs, summing to 31 s.", "Its runs, timed or not, include those on the perfect crystal, and the semilocal search for the defect's structures."]}}